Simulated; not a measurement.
{"formula": "Sr2BiV3O11", "space_group": "P-1", "property": "spin–orbit splittings at the band edges", "method": {"name": "r²SCAN with spin–orbit coupling", "program": "dft", "known_error": "In our tests on 11 semiconductors with no atom heavier than tellurium, r²SCAN's split-off energies were typically 5% under the measured ones (in Carrier and Wei, arXiv:cond-mat/0403409), while its gaps are usually too narrow, and its spin splittings have had only one test against measurement (Sakano et al., arXiv:1205.3005)."}, "notes": ["The bands, and so the gap, were made self-consistent with spin–orbit coupling, with no atom moved.", "The crystal has an inversion, which with time reversal keeps every level twofold, so no band's spins are split.", "Coordinates of k are in the reciprocal axes of the conventional cell."], "structure": {"cell": {"a": 6.984, "b": 7.009, "c": 10.225, "alpha": 98.87, "beta": 95.76, "gamma": 92.54}, "sites": [["Sr", "2i", 0.147, 0.2543, 0.4761], ["Sr", "2i", 0.1583, 0.6079, 0.8646], ["Bi", "2i", 0.3468, 0.076, 0.1406], ["V", "2i", 0.1392, 0.1114, 0.8351], ["V", "2i", 0.3423, 0.7634, 0.5391], ["V", "2i", 0.3683, 0.5769, 0.237], ["O", "2i", 0.0451, 0.0578, 0.2327], ["O", "2i", 0.084, 0.2584, 0.9726], ["O", "2i", 0.1634, 0.4655, 0.2633], ["O", "2i", 0.1861, 0.9139, 0.489], ["O", "2i", 0.2002, 0.2576, 0.7301], ["O", "2i", 0.1998, 0.6041, 0.5986], ["O", "2i", 0.3276, 0.7493, 0.1375], ["O", "2i", 0.3285, 0.9719, 0.8927], ["O", "2i", 0.4686, 0.1264, 0.3506], ["O", "2i", 0.4734, 0.6596, 0.4055], ["O", "2i", 0.4926, 0.4026, 0.1561]], "relaxed_in": "r²SCAN", "starting_structure": "a calculated one from the Materials Project"}, "values": {"r²SCAN_gap_without_the_coupling_eV": 3.05, "r²SCAN_gap_with_the_coupling_eV": 2.96, "valence_top_at": "zone-boundary point k = (0, 0.5, −0.5)", "conduction_bottom_at": "near k = (0.33, −0.5, 0.17)", "valence_spin_splitting_meV": 0, "valence_spin_splitting_coefficient_α_eV_Å": 0, "conduction_spin_splitting_meV": 0, "conduction_spin_splitting_coefficient_α_eV_Å": 0}, "ground_state": {"method": "r²SCAN", "program": "dft", "energy_above_hull_meV_per_atom": 0, "magnetic_order": "none"}, "notes_on_the_results": {"notes": ["Without the coupling, neither edge is a threefold level that lies clear of the other bands, so no split-off energy is given.", "The remaining notes are on the crystal's structure and ground state.", "Without spin–orbit coupling, a wide gap in r²SCAN of an oxide of Bi is typically within about 10% of the measured edge of absorption."]}, "run_times": {"this_property": ["r²SCAN+SOC single point with band energies (34 atoms, 24 k-points, with a search for the band edges over many further k-points): 44 s on 16 vCPUs (AMD EPYC)."]}}